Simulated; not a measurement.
{"formula": "BaAg2SnSe2S2", "space_group": "C2", "property": "effective masses", "method": {"name": "r²SCAN+rVV10 without spin–orbit coupling or phonons, as the bare bands' conductivity masses, averaged over each edge's carriers at 300 K", "program": "The DFT code and BoltzTraP2 26.3.1"}, "notes": ["A carrier's mass is the harmonic mean over directions.", "The distance to the next band is the least at one k-point, among the states within 0.1 eV of the edge.", "Coordinates of k are in the reciprocal axes of the conventional cell.", "The remaining notes are on the crystal's structure and ground state.", "r²SCAN+rVV10 puts Cu's and Ag's filled d levels too high, so such a compound's gap is typically 0.6 to 1.1 eV too narrow, and can close."], "caution": "Some of these results are doubtful; see the notes after them.", "values": {"electron_mass_mₑ": 0.29, "electron_masses_by_direction_mₑ": {"along b": 0.21, "along c": 0.3, "normal to the bc plane": 0.46}, "electron_density_of_states_mass_mₑ": 0.3, "effective_density_of_conduction_states_at_300_K_per_cm3": 4.1e+18, "conduction_bottom_at": "Γ", "distance_to_the_next_conduction_band_eV": 1.49, "hole_mass_mₑ": 0.43, "hole_masses_by_direction_mₑ": {"at 9° from c": 0.32, "along b": 0.38, "at 9° from the normal to the bc plane": 0.78}, "hole_density_of_states_mass_mₑ": 0.44, "effective_density_of_valence_states_at_300_K_per_cm3": 7.4e+18, "valence_top_at": "zone-boundary point k = (1, 0, 0)", "distance_to_the_next_valence_band_eV": 1.75}, "structure": {"cell": {"a": 10.948, "b": 6.992, "c": 7.302, "beta": 131.35}, "sites": [["Ag", "4c", 0.1836, 0, 0.6673], ["Ba", "2a", 0, 0.9824, 0], ["Sn", "2b", 0, 0.5044, 0.5], ["Se", "4c", 0.17, 0.2899, 0.8713], ["S", "4c", 0.173, 0.6984, 0.4808]], "relaxed_in": "r²SCAN+rVV10", "starting_structure": "a calculated one from the Open Quantum Materials Database"}, "ground_state": {"method": "r²SCAN+rVV10", "program": "dft", "energy_above_hull_meV_per_atom": 5, "magnetic_order": "none"}, "notes_on_the_results": {"notes": ["The gap of these bands, 0.55 eV, is well under HSE06's with spin–orbit coupling, 1.09, so a light band's mass is probably too light."], "on_the_method": {"known_error": "These bands' gap is far from HSE06's, which our tests don't cover, and a light band's mass can then be off by a factor of two or more."}}, "run_times": {"this_property": ["r²SCAN+rVV10 single point with band energies, 6 runs (8 atoms, 108 k-points): from 10 s (bands at 78 k-points) to 17 s (bands at 320 k-points) on 16 vCPUs (AMD EPYC), summing to 85 s.", "BoltzTraP2, band interpolation and Boltzmann transport (8 atoms, 2 bands, 581 irreducible k-points): 25 s on 4 vCPUs (AMD EPYC).", "Together these used 24 vCPU-minutes."]}}